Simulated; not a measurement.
{"formula": "GaSb", "space_group": "F-43m", "property": "point defect", "of": {"defect": "interstitial Co"}, "method": {"name": "HSE06 supercell at one k-point, with the atoms relaxed from where r²SCAN+rVV10 left them after a search in PBEsol, and corrected for its size, with r²SCAN+rVV10's changes of energy in a larger supercell of 128 atoms", "program": "VASP 6.6.1, with our DFT code for the band gap and the permittivities, and pydefect 0.10.1 for the correction", "known_error": "Twelve levels of V to Ni in five semiconductors, none an oxide or halide, lay 0.2 eV too near the valence band on average and up to 0.75; those tests had no larger supercell and no relaxation in the hybrid. This method failed a later check on impurities of many sorts, though it would have passed without the cases in Ge. It missed 11 of 52 measured levels, and we allowed at most a fifth. With each missed one put at a band edge, it was off by 17% of the gap on average, and a guess of mid-gap by 24%. That leaves out 54 more, which it hadn't settled or hadn't been run for. Of the 33 in hosts other than Ge it missed 2, and was off by 9%, against that guess's 24%."}, "notes": ["Charges from +3 to −3 were calculated, in a supercell of 54 atoms whose images lie 12.9 Å apart. There, at one mean-value k-point, away from Γ, VASP relaxed 40 defect structures with PBEsol, and then, with r²SCAN+rVV10, the best at each charge that the defect held. A relaxation stops, often at its first step in the second functional, once it is predicted to gain under 4 meV more in the first or 8 meV in the second, and that gain is counted. One that runs out of steps may have up to 50 meV left. The size correction (after Kumagai and Oba) uses a static permittivity of 16.2. Across a direct gap of only 0.52 eV that permittivity may be too large, and so the correction too small.", "Only its likeliest places were calculated, so a lower one may have been missed.", "The remaining notes are on the crystal's structure and ground state.", "Without spin–orbit coupling, a narrow gap in r²SCAN+rVV10 of a compound of Sb, Te, Hg or Tl can be too wide as well as too narrow.", "With spin–orbit coupling a gap in r²SCAN+rVV10 is usually too narrow, so it needn't be nearer the real one than the gap without."], "caution": "Some of these results are doubtful; see the notes after them.", "values": {"stable_charges": null, "transition_levels": null}, "structure": {"cell": {"a": 6.104}, "sites": [["Ga", "4a", 0, 0, 0], ["Sb", "4c", 0.25, 0.25, 0.25]], "relaxed_in": "r²SCAN+rVV10", "starting_structure": "a calculated one from the Materials Project"}, "ground_state": {"method": "r²SCAN+rVV10", "program": "our DFT code", "energy_above_hull_meV_per_atom": 0, "magnetic_order": "none"}, "notes_on_the_results": {"notes": ["VASP then relaxed the perfect cell and seven of the defect's structures in HSE06, on the same lattice but without dispersion forces. The perfect cell's atoms hardly moved. The valence-band top is the perfect cell's highest level, moved by r²SCAN's step from its k-point to the true top, and the gap of 0.9 eV is HSE06's by our DFT code. These values leave out spin–orbit coupling, which narrows the ground state's gap by 0.22 eV.", "With r²SCAN+rVV10, VASP also relaxed the states that are stable or nearly so in a larger supercell, of 128 atoms whose images lie 17.3 Å apart, and corrected them likewise. That changed their energies by +0.05 eV at +1, +0.13 eV at 0 and +0.21 eV at −1. HSE06 wasn't run in that cell, and its energies at those charges are given the same changes.", "Its levels in HSE06 aren't settled, since not every run finished soundly.", "Counting from the valence-band top, the study from r²SCAN+rVV10's energies, in the same gap, has (+1/0) not settled.", "These further numbers aren't settled. By HSE06's own states, at +3, +1, −1 and −3, the charge is +1 throughout the gap.", "This defect has settled charges or levels only in r²SCAN+rVV10, so no other functional confirms them."]}, "run_times": {"this_property": ["Our DFT code, r²SCAN single point, 2 runs (2 atoms): 3 s (6×6×6 k-mesh) and 4 s (9×9×9 k-mesh) on 4 vCPUs (AMD EPYC).", "Our DFT code, r²SCAN single point with band energies, 3 runs (2 atoms, 7×7×7 k-mesh): from 3 s (bands at 9 k-points) to 5 s (bands at 83 k-points) on 4 vCPUs (AMD EPYC), summing to 12 s.", "Our DFT code, HSE06 single point with band energies (2 atoms, 7×7×7 k-mesh, bands at 3 k-points): 19 s on 16 vCPUs (AMD EPYC).", "Our DFT code, r²SCAN DFPT Γ-point phonons, permittivity and Born charges with their ground state (2 atoms, 9×9×9 k-mesh, further k-points of its own for the field's response): 13 s on 4 vCPUs (AMD EPYC).", "pydefect, finite-size charge corrections, 52 runs: 1 to 5 s each on 4 vCPUs, summing to 1.9 min.", "Its runs, timed or not, include those on the perfect crystal, and the semilocal search for the defect's structures."]}}